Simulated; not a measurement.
{"formula": "Au6GaSn2", "space_group": "C2/m", "property": "plasma frequency and Fermi velocity", "method": {"name": "r²SCAN", "program": "The DFT code and BoltzTraP2 26.3.1", "known_error": "In our tests on 28 metals, its plasma frequencies missed the measured ones by 13% in the median and were mostly too high, most of all in the magnets Fe and FeSn, at 1.7 and 2.6 times the measured."}, "notes": ["BoltzTraP2 interpolated the bands from 2220 irreducible k-points. The sums over the Fermi surface are at 300 K, without spin–orbit coupling. The plasma frequency is Drude's, unscreened. All electrons are taken to have one mean free path λ, which isn't calculated. Correlations that make electrons heavier are left out."], "values": {"plasma_frequency_eV": 5.63, "rms_fermi_velocity_1e5_m_per_s": 9.47, "resistivity_times_mean_free_path_1e-16_ohm_m2": 15.2, "lowest_plasma_frequency_eV": 4.82, "highest_plasma_frequency_eV": 6.02, "resistivity_times_mean_free_path_along_best_axis_1e-16_ohm_m2": 13.2, "resistivity_times_mean_free_path_along_worst_axis_1e-16_ohm_m2": 20.9}, "structure": {"cell": {"a": 12.542, "b": 4.26, "c": 8.309, "beta": 120.04}, "sites": [["Au", "4i", 0.1157, 0, 0.807], ["Au", "4i", 0.2701, 0, 0.2937], ["Au", "4i", 0.3712, 0, 0.9546], ["Ga", "2a", 0, 0, 0], ["Sn", "4i", 0.1274, 0, 0.4665]], "relaxed_in": "r²SCAN", "starting_structure": "a calculated one from the Alexandria database"}, "ground_state": {"method": "r²SCAN", "program": "dft", "energy_above_hull_meV_per_atom": 32, "magnetic_order": "none"}, "notes_on_the_results": {"notes": ["The plasma frequency is 6.02 eV along b, 5.97 at 8° from a and 4.82 at 8° from the normal to the ab plane, with a root mean square of 5.63. On their own k-mesh, these sums have 0.29 states per eV and atom at the Fermi level.", "The resistivity times λ is 13.2 × 10⁻¹⁶ Ω m² at 11° from a, 13.7 along b and 20.9 at 11° from the normal to the ab plane, with a harmonic mean of 15.2."]}, "run_times": {"this_property": ["r²SCAN single point with band energies, 8 runs (9 atoms, 240 k-points): from 11 s (bands at 119 k-points) to 29 s (bands at 1,110 k-points) on 16 vCPUs (AMD EPYC), summing to 2.8 min.", "BoltzTraP2, band interpolation and Boltzmann transport, 4 runs (9 atoms): from 9 s (5 bands, 119 irreducible k-points) to 29 s (6 bands, 2,220 irreducible k-points) on 4 vCPUs (AMD EPYC), summing to 62 s.", "Together these used 48 vCPU-minutes."]}}